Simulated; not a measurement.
{"formula": "C4H8N6", "space_group": "P2_1/c", "property": "electric field gradients and quadrupole couplings", "method": {"name": "r²SCAN+rVV10", "program": "dft", "known_error": "In our tests on 74 crystals, 83 quadrupole couplings of various elements lay typically 10% from the measured ones, and within 25% four times in five, though small ones can be far off."}, "notes": ["The gradients are for atoms at rest. Vzz is the tensor's principal value of largest size. A coupling is the size of eQVzz/h, for the isotope's tabulated quadrupole moment Q (Stone, IAEA, INDC(NDS)-0833, 2021). A site's number counts its element's sites in the structure's order.", "Our tests had no ²H, and no ¹⁴N in a molecule. Where water or a CH₃, NH₃ or NH₄ group turns, a measured coupling is an average, and can be far smaller.", "The remaining notes are on the crystal's structure and ground state.", "In a crystal of molecules, the gap in r²SCAN+rVV10 was typically 35 to 45% narrower than by G₀W₀ in our tests."], "caution": "Some of these results are doubtful; see the notes after them.", "structure": {"cell": {"a": 7.276, "b": 7.425, "c": 11.811, "beta": 98.54}, "sites": [["C", "4e", 0.114, 0.2414, 0.059], ["C", "4e", 0.1212, 0.1679, 0.2699], ["C", "4e", 0.1669, 0.1136, 0.156], ["C", "4e", 0.376, 0.727, 0.053], ["H", "4e", 0.0291, 0.6873, 0.2357], ["H", "4e", 0.0215, 0.1551, 0.584], ["H", "4e", 0.0497, 0.173, 0.9818], ["H", "4e", 0.1697, 0.0677, 0.3348], ["H", "4e", 0.1855, 0.2021, 0.7954], ["H", "4e", 0.239, 0.1937, 0.5373], ["H", "4e", 0.3856, 0.6518, 0.2211], ["H", "4e", 0.4812, 0.5009, 0.1287], ["N", "4e", 0.2512, 0.5387, 0.6542], ["N", "4e", 0.2867, 0.5325, 0.4477], ["N", "4e", 0.3007, 0.6058, 0.5557], ["N", "4e", 0.3499, 0.6532, 0.3861], ["N", "4e", 0.4059, 0.6963, 0.9457], ["N", "4e", 0.4099, 0.6159, 0.1414]], "relaxed_in": "r²SCAN+rVV10", "starting_structure": "a measured one from the Crystallography Open Database"}, "values": {"sites": {"C1": {"Vzz_1e21_V_per_m2": 1.02, "asymmetry": 0.36}, "C2": {"Vzz_1e21_V_per_m2": 0.9, "asymmetry": 0.54}, "C3": {"Vzz_1e21_V_per_m2": 3.73, "asymmetry": 0.38}, "C4": {"Vzz_1e21_V_per_m2": -1.75, "asymmetry": 0.53}, "H1": {"Vzz_1e21_V_per_m2": 2.71, "asymmetry": 0.04, "isotope": "2H", "quadrupole_coupling_size_MHz": 0.187, "highest_NQR_line_MHz": 0.143}, "H2": {"Vzz_1e21_V_per_m2": 2.8, "asymmetry": 0.04, "isotope": "2H", "quadrupole_coupling_size_MHz": 0.194, "highest_NQR_line_MHz": 0.147}, "H3": {"Vzz_1e21_V_per_m2": 2.84, "asymmetry": 0.04, "isotope": "2H", "quadrupole_coupling_size_MHz": 0.196, "highest_NQR_line_MHz": 0.149}, "H4": {"Vzz_1e21_V_per_m2": 2.8, "asymmetry": 0.03, "isotope": "2H", "quadrupole_coupling_size_MHz": 0.194, "highest_NQR_line_MHz": 0.147}, "H5": {"Vzz_1e21_V_per_m2": 2.71, "asymmetry": 0.03, "isotope": "2H", "quadrupole_coupling_size_MHz": 0.187, "highest_NQR_line_MHz": 0.142}, "H6": {"Vzz_1e21_V_per_m2": 2.74, "asymmetry": 0.03, "isotope": "2H", "quadrupole_coupling_size_MHz": 0.189, "highest_NQR_line_MHz": 0.143}, "H7": {"Vzz_1e21_V_per_m2": 3.17, "asymmetry": 0.17, "isotope": "2H", "quadrupole_coupling_size_MHz": 0.219, "highest_NQR_line_MHz": 0.173}, "H8": {"Vzz_1e21_V_per_m2": 3.02, "asymmetry": 0.19, "isotope": "2H", "quadrupole_coupling_size_MHz": 0.209, "highest_NQR_line_MHz": 0.166}, "N1": {"Vzz_1e21_V_per_m2": -9.75, "asymmetry": 0.89, "Vzz_axis": "at 42° to its shortest bond (to C)", "isotope": "14N", "quadrupole_coupling_size_MHz": 4.82, "highest_NQR_line_MHz": 4.69}, "N2": {"Vzz_1e21_V_per_m2": 8.52, "asymmetry": 0.9, "Vzz_axis": "at 47° to its shortest bond (to N)", "isotope": "14N", "quadrupole_coupling_size_MHz": 4.21, "highest_NQR_line_MHz": 4.1}, "N3": {"Vzz_1e21_V_per_m2": -8.82, "asymmetry": 0.43, "Vzz_axis": "at 90° to its shortest bond (to N)", "isotope": "14N", "quadrupole_coupling_size_MHz": 4.36, "highest_NQR_line_MHz": 3.73}, "N4": {"Vzz_1e21_V_per_m2": -8.96, "asymmetry": 0.41, "Vzz_axis": "at 55° to its shortest bond (to N)", "isotope": "14N", "quadrupole_coupling_size_MHz": 4.43, "highest_NQR_line_MHz": 3.78}, "N5": {"Vzz_1e21_V_per_m2": 7.39, "asymmetry": 0.79, "Vzz_axis": "at 48° to its shortest bond (to C)", "isotope": "14N", "quadrupole_coupling_size_MHz": 3.65, "highest_NQR_line_MHz": 3.46}, "N6": {"Vzz_1e21_V_per_m2": -7.89, "asymmetry": 0.5, "Vzz_axis": "at 87° to the line to its nearest atom, an H", "isotope": "14N", "quadrupole_coupling_size_MHz": 3.9, "highest_NQR_line_MHz": 3.41}}}, "ground_state": {"method": "r²SCAN+rVV10", "program": "dft", "energy_above_hull_meV_per_atom": 265, "magnetic_order": "none"}, "notes_on_the_results": {"notes": ["By Löwdin's projections, N1's p orbital along the axis of Vzz holds 1.57 electrons, and the two across it 1.12 each on average; N3's p orbital along the axis of Vzz holds 1.50 electrons, and the two across it 1.10 each on average; N4's p orbital along the axis of Vzz holds 1.47 electrons, and the two across it 1.06 each on average. These counts move charge from anions to cations, so they compare only between sites with like neighbours, and to about 0.03 electron. In our tests such counts followed large changes of a gradient, but not always those of about 10%.", "Where the asymmetry is near 1, Vzz's sign and axis say little."]}, "run_times": {"this_property": ["r²SCAN+rVV10 single point with electric field gradients (72 atoms, 60 k-points): 21 s on 16 vCPUs (AMD EPYC).", "r²SCAN+rVV10 single point (72 atoms, 60 k-points): 50 s on 16 vCPUs (Intel Xeon).", "Together these used 19 vCPU-minutes."]}}